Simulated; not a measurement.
{"formula": "Ba2PdZn3Ga4", "space_group": "P-4m2", "property": "orbital make-up of the electronic states", "method": {"name": "r²SCAN, with Löwdin's projections of the states", "program": "our DFT code", "known_error": "In our tests on 61 crystals, our DFT code and VASP agreed within 0.05 eV on a centre and 1 point on a share nine times in ten, but another choice of orbitals often changes a share by 10 to 60% of itself, and typically moves a centre by 0.1 eV, or by 0.3 for an early metal's d and 0.7 for a metal's p."}, "notes": ["Our DFT code projects the states on free atoms' orbitals, made orthogonal by Löwdin's method, and our own script averages over energy, so counts and shares are approximate.", "A shell's centre is the mean energy of the middle 80% of its filled states, over all its element's atoms, and its marks are the means around their 10% and 90% points. Its count includes its share of the bonds, so a formally empty shell has one too.", "In our tests against measurement (in arXiv:1505.05245 and arXiv:2007.11150), r²SCAN put the d states of Zn and Cd 1.6 to 3.2 eV too high.", "Energies are from the Fermi level, and states are counted down to −12 eV, or −17 for Ba 5p, Zn 3d, Ga 4s and Ga 4p. A shell may have gaps between its marks, so its centre is a mean and needn't be a level. Weight in a distant band can pull a mark far out, and the centre too.", "Densities of states are of both spins, and are converged to about 5%, except beside narrow peaks and in dips. Those at the Fermi level are averaged over about 0.1 eV, so beside a steep edge they take in its tail.", "The rest of the states lies in shells that aren't named, such as most elements' outer s, or in no orbital, as between the atoms. Most metals' empty p shells aren't projected on, so their neighbours' counts and shares take in part of that weight.", "The empty d shell of Ba is projected on for the shares, and not for the counts.", "The d shell of Ba is wide enough to take in part of the neighbours' states, so its weight at the Fermi level can be too high.", "These states are calculated without spin–orbit coupling, which would split Ba 5p."], "structure": {"cell": {"a": 4.525, "c": 10.672}, "sites": [["Ba", "2g", 0, 0.5, 0.2468], ["Pd", "1a", 0, 0, 0], ["Zn", "1b", 0.5, 0.5, 0], ["Zn", "2g", 0, 0.5, 0.6296], ["Ga", "1c", 0.5, 0.5, 0.5], ["Ga", "1d", 0, 0, 0.5], ["Ga", "2g", 0, 0.5, 0.8867]], "relaxed_in": "r²SCAN", "starting_structure": "a calculated one from the Alexandria database"}, "values": {"filled_shells": {"Ba 5p": {"electrons_per_atom": 6.0, "centre_eV": -13.4, "lower_mark_eV": -13.6, "upper_mark_eV": -12.4}, "Pd 4d": {"electrons_per_atom": 9.4, "centre_eV": -3.15, "lower_mark_eV": -4.3, "upper_mark_eV": -1.9}, "Zn 3d": {"electrons_per_atom": 10.0, "centre_eV": -7.34, "lower_mark_eV": -7.7, "upper_mark_eV": -7.1}, "Ga 4s": {"electrons_per_atom": 1.5, "centre_eV": -6.0, "lower_mark_eV": -8.3, "upper_mark_eV": -2.0}, "Ga 4p": {"electrons_per_atom": 2.8, "centre_eV": -2.31, "lower_mark_eV": -7.0, "upper_mark_eV": -0.4}}, "states_at_the_fermi_level_per_eV_per_atom": 0.39, "mean_states_per_eV_per_atom_in_ranges_from_the_fermi_level": {"−1.5 to 0 eV": 0.49, "−0.3 to 0 eV": 0.46, "0 to 0.3 eV": 0.43, "0 to 1.5 eV": 0.37}, "shares_at_the_fermi_level_percent": {"Ga 4p": 50, "Ba 5d": 28, "Pd 4d": 6, "Ga 4s": 5, "Zn 3d": 1, "the rest": 11}, "states_at_the_fermi_level_per_eV_per_atom_of_its_element": {"Ba 5d": 0.54, "Pd 4d": 0.21, "Zn 3d": 0.013, "Ga 4s": 0.046, "Ga 4p": 0.48}}, "ground_state": {"method": "r²SCAN", "program": "our DFT code", "energy_above_hull_meV_per_atom": 53, "magnetic_order": "none"}, "notes_on_the_results": {"notes": ["Within 1.5 eV of the Fermi level the density of states, per eV and atom and averaged over about 0.1 eV, is highest (0.57) at −0.85 eV. It stays above half of that from −2.18 to +1.13 eV, which reaches beyond those 1.5 eV. Within 1.5 eV of the Fermi level it is lowest (0.20) at the upper end of that range."]}, "run_times": {"this_property": ["Our DFT code, r²SCAN single point with density of states, 2 runs (10 atoms, 256 k-points, 1,350-point k-mesh for the density of states): 37 to 38 s each on 16 vCPUs (AMD EPYC).", "Of these, the runs added for the analysis of the shells (methods run: r²SCAN) used 9.9 vCPU-minutes.", "Of these, the runs added for the analysis of the Fermi level (methods run: r²SCAN) used 10 vCPU-minutes.", "A calculation may also rest on runs that weren't added for it."]}}